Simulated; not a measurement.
{"formula": "YNiBC", "space_group": "P4/nmm", "property": "relaxed structure and formation energy", "method": {"name": "r²SCAN", "program": "dft", "known_error": "On alloys and other crystals with few anions or none in our tests, it missed measured formation enthalpies by 0.05 eV per atom and volumes by 1.5% on average."}, "notes": ["A learned potential took the relaxation's first steps, and DFT finished it. No distortion of lower symmetry was looked for, except any that an order of spins or orbitals brings, so the crystal may be unstable against one.", "The hull is built from a list of measured and predicted phases of these elements, in the same method. Most of those were relaxed by a learned potential and then loosely by DFT, which in a few left the potential's cell as it was.", "In our tests the cohesive energies of 22 transition metals missed by 0.4 eV per atom on average, and a compound carries its elements' errors in proportion.", "The states at the Fermi level are averaged over about 0.1 eV.", "Our list of phases has no other structure of this formula, so none was compared."], "values": {"formation_energy_eV_per_atom": -0.605, "energy_above_hull_meV_per_atom": 0, "cohesive_energy_eV_per_atom": 6.25, "band_gap_eV": 0.0, "states_at_fermi_level_per_eV_per_atom": 0.17, "unenhanced_sommerfeld_coefficient_mJ_per_K2_per_mol_of_atoms": 0.39, "density_g_per_cm3": 5.88, "volume_Å3_per_atom": 12.04, "magnetic_order": "none", "dimensions_of_bonding": 3, "is_polar": false, "nearest_neighbours_Å": {"B–C": 1.49, "Ni–B": 2.09, "Y–C": 2.44}, "neighbours": {"Y": "5 C (1 at 2.44 and 4 at 2.53 Å), 4 B at 2.91 Å, 4 Ni at 3.09 Å and 8 Y (4 at 3.55 and 4 at 3.57 Å) [1 more B at 3.60 Å]", "Ni": "4 B at 2.09 Å, 4 Ni at 2.53 Å and 4 Y at 3.09 Å [NiB₄ tetrahedron, angles 106 to 118°]", "B": "1 C at 1.49 Å and 4 Ni at 2.09 Å", "C": "1 B at 1.49 Å and 5 Y (1 at 2.44 and 4 at 2.53 Å)"}, "lowest_mixture_of_other_formulas": [{"formula": "Y3Ni4B4C3", "space_group": "I4/mmm", "share_of_atoms": 0.729, "formation_energy_eV_per_atom": -0.585, "structure_is_from": "the Materials Project"}, {"formula": "Y7Ni2B4C7", "space_group": "C2/m", "share_of_atoms": 0.208, "formation_energy_eV_per_atom": -0.601, "structure_is_from": "our own calculations"}, {"formula": "YNiC", "space_group": "P4_2/mmc", "share_of_atoms": 0.062, "formation_energy_eV_per_atom": -0.474, "structure_is_by_analogy": true}], "energy_above_that_mixture_meV_per_atom": -23}, "measured": ["Measured: band gap 0 eV (a metal, no gap)."], "structure": {"origin_choice": 2, "cell": {"a": 3.574, "c": 7.537}, "sites": [["Y", "2c", 0.25, 0.25, 0.3343], ["Ni", "2a", 0.75, 0.25, 0], ["B", "2c", 0.25, 0.25, 0.8562], ["C", "2c", 0.25, 0.25, 0.6582]], "relaxed_in": "r²SCAN", "before_relaxation": {"source": "a calculated one from the Materials Project", "space_group": "P4/nmm", "origin_choice": 2, "cell": {"a": 3.59, "c": 7.544}, "sites": [["Y", "2c", 0.25, 0.25, 0.3348], ["Ni", "2a", 0.75, 0.25, 0], ["B", "2c", 0.25, 0.25, 0.8563], ["C", "2c", 0.25, 0.25, 0.6581]]}}, "notes_on_the_results": {"notes": ["The formation energy is relative to hcp Y (ferromagnetic in r²SCAN, unlike the real metal; the moments lower it by about 40 meV per atom), ferromagnetic fcc Ni, α-rhombohedral B and graphite.", "The relaxed crystal is itself among the listed phases, one from the Materials Project, and the Materials Project or the COD lists a sample in its space group.", "No lower state came from starting with parallel spins.", "Its electrons could fill whole bands, but these overlap the next by at least 1.24 eV."]}, "run_times": {"relaxation_and_ground_state": ["r²SCAN single point, 5 runs (8 atoms): from 5 s (384 k-points, light settings) to 16 s (384 k-points, spin-polarised, light settings) on 4 vCPUs (AMD EPYC), summing to 56 s.", "r²SCAN relaxation (8 atoms, 384 k-points, 6 steps): 28 s on 4 vCPUs (AMD EPYC).", "r²SCAN single point with band energies (8 atoms, 486 k-points, bands at 205 k-points): 14 s on 4 vCPUs (AMD EPYC).", "Together these used 6.5 vCPU-minutes."]}}